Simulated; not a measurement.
{"title": "NF₃ breaking its N–F bond, on bare TiC(100)", "sort": "an etchant's dissociation", "process": "chemical etching, by neutral molecules or atoms in a vacuum, with no ions, light or solvent", "equation": "the surface + NF₃(g) → F (on 1 Ti) + NF₂ (on 1 Ti)", "notation": "A star marks an atom that is bound to the rest of the solid, a dot a dangling bond, and (g) one molecule or atom in the gas.", "surface": "bare TiC(100).", "molecules": ["NF₃, nitrogen trifluoride"], "series": [{"series": "A molecule breaks one of its bonds on a bare surface (the surface: bare TiC(100))", "what_changes": "the etchant", "here": "NF₃"}, {"series": "A molecule breaks one of its bonds on a bare surface (the etchant: NF₃)", "what_changes": "the surface and its site", "here": "bare TiC(100)"}], "method": {"slab": "The slab was cut from the bulk crystal, with 4 atomic layers. The lowest 2 are held at the bulk's places. For this record DFT relaxed all but the 52 held atoms of the slab's 104 (Ti₅₂C₅₂), in a periodic cell of 11.02 by 11.02 Å at 90° (1.21 nm²) that is 22.5 Å high.", "dft": "Plane-wave PAW DFT, with a cutoff of 570 eV (around which the plane waves fade out), a 3×3 mesh of k-points centred on Γ, Gaussian smearing of 0.2 eV and a dipole correction. Each gas is one molecule in a box, at the same cutoff. Structures were converged on r²SCAN+rVV10's own forces, to 0.03 eV/Å unless a doubt says otherwise, by our optimiser, in which a learned potential only chooses the next point. Each energy is then a single point with a search for lower electronic states, magnetic ones included. The values in rev-vdW-DF2 and RPBE are such single points on r²SCAN+rVV10's structures, and not those methods' own minima or saddles. RPBE has no dispersion term, so can put a state that dispersion binds, as it does a large adsorbed molecule, far too high.", "search": "Paths were searched with the potential PET-MAD (PET-MAD-S 1.6, learned from r²SCAN without spin), with D3(BJ) added. From 3 choices of reacting atoms it relaxed 112 poses with the bonds half made, tried to climb from 16 of them to saddles, and drove the bonds from 10 other starts, and found 19 paths, repeats included. The choices were of these sorts: with only F drawn to Ti; with F drawn to Ti and N to C; with F drawn to Ti and N to Ti. 6 of the lowest paths were then tried in DFT. The record gives one that runs downhill from the gas if there is one, and otherwise the lowest, preferring those without side reactions. Each saddle has a negative curvature in DFT, and was followed down on both sides. A lower path, or another reaction altogether, may exist. Any barrier between the gas and the path's start wasn't searched for in DFT. Beside those counts, a second search from 32 new starts, with another learned potential, offered DFT no further path. The lowest product was sought from poses of the whole gas, and then by 616 relaxations in another learned potential, with the fragments set down at random sites or as in like cases' products. DFT relaxed 4 of the forms that those searches gave, and 2 more, built by rule from this or like cases' products. The times that are listed leave out those searches' runs on the potentials.", "zero_point_terms": "They are harmonic, from the vibrations of 14 atoms at and around the reacting bonds, with all the others held.", "warnings": "The optimiser's points go through the program's interface for dynamics, which can warn of a trajectory's energy whenever the search jumps to an unrelated structure. A real change of electronic state at a given structure shows against its single point, and is then listed as a doubt."}, "known_errors": ["This sort of step hasn't been checked against measurements. Where 17 saddles from the same search were set against experiments, mostly for small molecules on silicon and metals, r²SCAN+rVV10's energy from the gas was off by 0.38 eV on average (70% of their mean size), and too low in 16. In a related check of 14 measured bonds of H, O, Cl and I atoms to metals, r²SCAN+rVV10 overbound by a mean 12% (28% in the four with a halogen), where RPBE erred by 5%.", "In a random 44 steps with a whole barrier, a harder search from another seed moved that by a mean 0.04 eV (3%), and lowered no highest saddle by over 0.05 eV, but in two it found only a barrier 0.3 or 0.5 eV (5 or 48%) higher. Of eight with a partial or stray path, it lowered one by 1.05 eV (75% of those barriers' mean). Of 11 with no barrier, it gave a saddle in one. ", "Energies are electronic ones, extrapolated to no smearing, with no zero-point, thermal or entropy terms and no spin–orbit coupling. They hold for this slab and coverage, and the slab's size wasn't varied for this case."], "doubts": ["Some of these results are doubtful; see the notes after them."], "reacting_bonds": {"mechanism_searched": "One N–F bond parts. The halves were drawn towards open atoms of the surface, but are free to end anywhere, or to part further.", "site_and_mechanism": "with F drawn to Ti and N to C", "bonds_to_break": ["F106–N105"], "pairs_that_the_search_drew_together": ["Ti79–F106", "C92–N105"]}, "outcome": "One saddle was found on the path. At another site the product's fragments didn't hold, but parted further as DFT relaxed them, for a reaction energy of -8.17 eV in r²SCAN+rVV10.", "values": [{"quantity": "barrier", "definition": "The energy of the saddle less that of the path's start.", "eV": {"r²SCAN+rVV10": 0.24, "rev-vdW-DF2": 0.14, "RPBE": 0.1}, "agreement": "The slab's 2 methods with dispersion span 0.10 eV, or 42% of r²SCAN+rVV10's value.", "zero_point_term_to_add_eV": {"r²SCAN+rVV10": -0.06}}, {"quantity": "saddle's energy from the gas", "definition": "The energy of the saddle less that of the reactants apart. It's negative where the saddle lies below the gas's level.", "eV": {"r²SCAN+rVV10": -0.18, "rev-vdW-DF2": -0.17, "RPBE": 0.27}, "agreement": "The slab's 2 methods with dispersion agree on the sign, and span 0.01 eV, or 6% of r²SCAN+rVV10's value. RPBE, without dispersion, has the opposite sign to r²SCAN+rVV10.", "zero_point_term_to_add_eV": {"r²SCAN+rVV10": -0.03}}, {"quantity": "reverse barrier", "definition": "The energy of the saddle less that of the path's end.", "eV": {"r²SCAN+rVV10": 1.95, "rev-vdW-DF2": 1.75, "RPBE": 1.6}, "agreement": "The slab's 2 methods with dispersion span 0.20 eV, or 10% of r²SCAN+rVV10's value.", "zero_point_term_to_add_eV": {"r²SCAN+rVV10": 0.0}}, {"quantity": "largest rise", "definition": "Each method's own largest rise from one state to a later one, between the reactants and the products, among the states that it calculated. In r²SCAN+rVV10 it's from the path's start to the saddle.", "eV": {"r²SCAN+rVV10": 0.24, "rev-vdW-DF2": 0.14, "RPBE": 0.27}, "agreement": "The slab's 2 methods with dispersion span 0.10 eV, or 42% of r²SCAN+rVV10's value.", "zero_point_term_to_add_eV": {"r²SCAN+rVV10": -0.06}}, {"quantity": "adsorption energy", "definition": "The energy of the path's start less that of the reactants apart. It's negative where the gas binds, before it reacts. Only places near the reacting sites were searched.", "eV": {"r²SCAN+rVV10": -0.42, "rev-vdW-DF2": -0.32, "RPBE": 0.17}, "agreement": "The slab's 2 methods with dispersion agree on the sign, and span 0.10 eV, or 24% of r²SCAN+rVV10's value. RPBE, without dispersion, has the opposite sign to r²SCAN+rVV10.", "zero_point_term_to_add_eV": {"r²SCAN+rVV10": 0.03}}, {"quantity": "reaction energy"}], "rate_constants": {"about": "log₁₀ of rates in s⁻¹ over one saddle at one site, by harmonic transition-state theory. Each takes its method's energies, and r²SCAN+rVV10's quantum vibrations of the atoms that the zero-point terms cover, with those under 50 cm⁻¹ raised to that. The spread is that of the methods with dispersion. It isn't the whole error, since tunnelling, other paths, anharmonic motion and the other atoms' entropy are left out. None is given where a barrier is too low for the theory, or from a molecule that the method binds by under 3kT. They haven't been checked against measurements, and aren't rates of growth or etching.", "tables": [{"of": "From the gas over the saddle. It's for a free site and an ideal gas at 1 Torr, and holds while adsorbed molecules mostly desorb again. None is given where they would mostly fill the site.", "rates": [{"celsius": 250, "log10_per_second": {"r²SCAN+rVV10": 4.2, "rev-vdW-DF2": 4.1, "RPBE": -0.1}, "spread_in_decades": 0.1}, {"celsius": 600, "log10_per_second": {"r²SCAN+rVV10": 3.9, "rev-vdW-DF2": 3.8, "RPBE": 1.3}, "spread_in_decades": 0.1}]}, {"of": "From the path's start over the saddle. The molecule can desorb instead, so this doesn't rank gases by how readily they react.", "rates": [{"celsius": 25, "log10_per_second": {"r²SCAN+rVV10": 9.9, "rev-vdW-DF2": 11.6, "RPBE": null}, "spread_in_decades": 1.7}, {"celsius": 250, "log10_per_second": {"r²SCAN+rVV10": 11.5, "rev-vdW-DF2": null, "RPBE": null}}, {"celsius": 600, "log10_per_second": {"r²SCAN+rVV10": 12.3, "rev-vdW-DF2": null, "RPBE": null}}]}, {"of": "Backwards from the path's end over the saddle.", "rates": [{"celsius": 25, "log10_per_second": {"r²SCAN+rVV10": -20.4, "rev-vdW-DF2": -17.1, "RPBE": -14.5}, "spread_in_decades": 3.3}, {"celsius": 250, "log10_per_second": {"r²SCAN+rVV10": -6.2, "rev-vdW-DF2": -4.3, "RPBE": -2.9}, "spread_in_decades": 1.9}, {"celsius": 600, "log10_per_second": {"r²SCAN+rVV10": 1.3, "rev-vdW-DF2": 2.4, "RPBE": 3.3}, "spread_in_decades": 1.1}]}]}, "notes": ["A separate search over sites and conformers found no product of this equation alone that lies more than 0.05 eV below this path's.", "In the potential, 2 of the 19 paths that were found reached the product with no saddle."], "states": {"about": "All of these are r²SCAN+rVV10's, unless a key names another method. An atom's number is its place in the cell, and a bonded neighbour is any atom within about 1.3 times the sum of the covalent radii, which at a saddle can be a mere contact. Energies count from the surface before the step, with any arriving gas far away. An imaginary wavenumber is from DFT's curvature along a direction that the optimiser's model gave, so its size is a lower limit. Atoms' moments are Hirshfeld's. Where a molecule has no bound empty level, its LUMO is a state of its box. A d band's centre is taken from 10 eV below the Fermi level to 5 eV above. The dipole is the whole cell's, and is positive where its positive end is on top.", "in_order": [{"state": "the surface before the step", "is": "a minimum", "bonded_neighbours_Å": {"Ti79": "C66 2.08, C92 2.16, C102 2.16, C104 2.16, C101 2.16", "C92": "Ti79 2.16, Ti84 2.16, Ti80 2.16, Ti83 2.16, Ti58 2.20"}, "bader_charges_e": {"Ti79": 1.78, "C92": -1.74}, "work_function_eV": 4.5, "d_band_centres_from_the_fermi_level_eV": {"Ti79": 1.31}, "dipole_e_Å": -0.26}, {"state": "the arriving gas", "is": "a molecule of NF₃", "lengths_Å": {"F106–N105": 1.38}, "bonded_neighbours_Å": {"N105": "F107 1.38, F108 1.38, F106 1.38", "F106": "N105 1.38"}, "bader_charges_e": {"N105": 0.88, "F106": -0.29}, "homo_lumo_gap_eV": {"r²SCAN+rVV10": 8.08}}, {"state": "the path's start", "is": "a minimum", "energy_eV": -0.42, "lengths_Å": {"F106–N105": 1.38, "Ti79–F106": 3.44, "C92–N105": 3.18}, "bonded_neighbours_Å": {"Ti79": "C66 2.08, C101 2.16, C102 2.16, C104 2.17, C92 2.17", "C92": "Ti80 2.16, Ti84 2.16, Ti83 2.17, Ti79 2.17, Ti58 2.20", "N105": "F107 1.38, F108 1.38, F106 1.38, Ti83 2.52", "F106": "N105 1.38"}, "bader_charges_e": {"Ti79": 1.78, "C92": -1.72, "N105": 0.81, "F106": -0.29, "sum over the atoms from the gas": -0.06}, "work_function_eV": 4.39, "dipole_e_Å": -0.18, "other_bonds_since_the_reactants": "Ti83–N105 formed"}, {"state": "the saddle", "is": "a saddle", "energy_eV": -0.18, "lengths_Å": {"F106–N105": 1.61, "Ti79–F106": 2.22, "C92–N105": 3.37}, "imaginary_wavenumber_per_cm": 492, "bonded_neighbours_Å": {"Ti79": "C66 2.15, C104 2.17, C102 2.17, C101 2.17, C92 2.17, F106 2.22", "C92": "Ti84 2.15, Ti80 2.17, Ti83 2.17, Ti79 2.17, Ti58 2.19", "N105": "F107 1.35, F108 1.35, F106 1.61", "F106": "N105 1.61, Ti79 2.22"}, "bader_charges_e": {"Ti79": 1.84, "C92": -1.71, "N105": 0.8, "F106": -0.44, "sum over the atoms from the gas": -0.2}, "work_function_eV": 4.4, "dipole_e_Å": -0.19}, {"state": "the path's end", "is": "a minimum", "energy_eV": -2.13, "lengths_Å": {"F106–N105": 2.92, "Ti79–F106": 1.81, "C92–N105": 3.03}, "bonded_neighbours_Å": {"Ti79": "F106 1.81, C101 2.20, C102 2.20, C92 2.21, C104 2.21, C66 2.42", "C92": "Ti84 2.12, Ti80 2.15, Ti58 2.17, Ti83 2.19, Ti79 2.21", "N105": "F108 1.35, F107 1.35, Ti83 2.21", "F106": "Ti79 1.81"}, "bader_charges_e": {"Ti79": 1.96, "C92": -1.66, "N105": 0.42, "F106": -0.68, "sum over the atoms from the gas": -0.86}, "moments_muB": {"cell": 0.83, "Ti79": 0.0, "C92": 0.03, "N105": 0.56, "F106": 0.0}, "work_function_eV": 5.07, "dipole_e_Å": -0.62, "other_bonds_since_the_reactants": "Ti83–N105 formed"}]}, "structures": {"about": "Positions in Å of the reacting groups and the atoms that hold them, with the vacuum along +z. The minima and saddles are r²SCAN+rVV10's. The slab is periodic in its plane, so two bonded atoms may be printed a cell apart.", "the path's start": "Ti58 11.44 8.89 10.30; C66 9.32 8.47 10.32; Ti79 9.32 8.48 12.40; Ti80 11.02 11.01 12.40; Ti83 11.86 6.78 12.43; Ti84 13.56 9.32 12.40; C92 11.44 8.90 12.50; C101 7.20 8.05 12.50; C102 8.90 10.59 12.50; C104 9.74 6.35 12.50; N105 11.72 6.89 14.94; F106 10.64 7.58 15.44; F107 11.63 5.69 15.60; F108 12.77 7.50 15.59", "the saddle": "Ti58 11.43 8.90 10.31; C66 9.32 8.47 10.32; Ti79 9.32 8.47 12.47; Ti80 11.02 11.02 12.40; Ti83 11.87 6.78 12.40; Ti84 13.56 9.32 12.40; C92 11.45 8.90 12.50; C101 7.19 8.05 12.50; C102 8.90 10.60 12.50; C104 9.74 6.35 12.50; N105 10.39 7.64 15.43; F106 9.28 8.53 14.68; F107 9.59 6.76 16.08; F108 10.75 8.50 16.41", "the path's end": "Ti58 11.42 8.88 10.33; C66 9.32 8.47 10.30; Ti79 9.32 8.48 12.72; Ti80 11.02 11.02 12.40; Ti83 11.87 6.77 12.47; Ti84 13.56 9.32 12.40; C92 11.47 8.92 12.49; C101 7.17 8.05 12.50; C102 8.89 10.62 12.50; C104 9.73 6.32 12.49; N105 11.75 6.84 14.67; F106 9.33 8.47 14.53; F107 11.02 6.05 15.48; F108 12.21 7.82 15.49"}, "notes_on_the_results": {"doubts": ["A lower electronic state turned up at the path's end, and was relaxed there. The path itself was followed in a higher one.", "The single point of the saddle has a force of 0.37 eV/Å, where the run that made its structure had 0.03."]}, "run_times": ["search for the step's paths with the learned potential PET-MAD and D3(BJ) (108 atoms): 1,551 s on 16 vCPUs (AMD EPYC).", "starts for a second search with the learned potential PET-MAD and D3(BJ) (108 atoms): 255 s on 8 vCPUs (AMD EPYC).", "searches for saddles and their ends with a learned potential, and not DFT (108 atoms): 44 s on one shared H100.", "r²SCAN+rVV10 relaxation, with the learned potential PET-MAD choosing the steps, 9 runs (104 to 108 atoms): 259 to 1,225 s each on 16 vCPUs (AMD EPYC 9755, Intel Xeon, Intel Xeon 6975P-C).", "r²SCAN+rVV10 single point, with a search for lower electronic states, 12 runs (104 to 108 atoms): 576 to 2,154 s each on 16 vCPUs (AMD EPYC, AMD EPYC 9755, Intel Xeon, Intel Xeon 6975P-C).", "r²SCAN+rVV10 relaxation of a molecule in the DFT code, with the learned potential PET-MAD choosing the steps (4 atoms): 17 s on 8 vCPUs (AMD EPYC).", "r²SCAN+rVV10 single point of a molecule in the DFT code, with a search for lower electronic states (4 atoms): 14 s on 8 vCPUs (AMD EPYC).", "r²SCAN+rVV10 search for saddles and their ends in the DFT code, with the learned potential PET-MAD choosing the steps (108 atoms): 5,978 s on 16 vCPUs (AMD EPYC).", "r²SCAN+rVV10 relaxation, with the learned potential PET-MAD choosing the steps, 2 runs (108 atoms): 584 to 954 s each on 32 vCPUs (AMD EPYC 9755, Intel Xeon).", "r²SCAN+rVV10 single point, with a search for lower electronic states, 2 runs (108 atoms): 451 to 482 s each on 32 vCPUs (AMD EPYC 9755, Intel Xeon).", "rev-vdW-DF2 single point of a molecule in the DFT code, with a search for lower electronic states (4 atoms): 11 s on 8 vCPUs (AMD EPYC).", "RPBE single point of a molecule in the DFT code, with a search for lower electronic states (4 atoms): 6 s on 8 vCPUs (AMD EPYC).", "rev-vdW-DF2 single point, with a search for lower electronic states (104 atoms): 845 s on 16 vCPUs (Intel Xeon).", "RPBE single point, with a search for lower electronic states (104 atoms): 387 s on 16 vCPUs (AMD EPYC).", "rev-vdW-DF2 single points on 3 structures in the DFT code, with a search for lower electronic states (108 atoms): 1,076 s on 32 vCPUs (Intel Xeon).", "RPBE single points on 3 structures in the DFT code, with a search for lower electronic states (108 atoms): 1,302 s on 32 vCPUs (Intel Xeon).", "r²SCAN+rVV10 force constants by finite differences in the DFT code (108 atoms): 4,321 s on 32 vCPUs (AMD EPYC).", "r²SCAN+rVV10 force constants by finite differences in the DFT code (4 atoms): 47 s on 8 vCPUs (AMD EPYC).", "r²SCAN+rVV10 force constants by finite differences in the DFT code, 3 runs (104 to 108 atoms): 1,502 to 5,601 s each on 16 vCPUs (AMD EPYC, Intel Xeon)."]}